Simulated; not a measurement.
{"formula": "La2ZnO4", "space_group": "C2/m", "property": "surface energy and band edges", "of": {"face": "(0 0 1)", "termination": "O, with La at 0.96 Å beneath it as cut"}, "method": {"name": "r²SCAN on a slab, with HSE06 for the band edges that are marked so", "program": "dft", "known_error": "In our tests on ten faces, ionisation energies were on average 0.4 eV off in HSE06 and 0.8 in r²SCAN, and up to 1.1 and 1.7 too low (MgO), and seven faces' affinities 0.3 and 0.4 eV off on average, and up to 0.9 and 1.2; the surface energy is untested."}, "notes": ["The cut breaks 7.5 La–O (2.39 Å) bonds per nm², for the two new faces together.", "The slab is bare and stoichiometric. A learned potential (PET-OMat) chose its cut and starting positions, from which r²SCAN relaxed it, with its middle held. A reconstruction may have been missed.", "The remaining notes are on the crystal's structure and ground state.", "The gap in r²SCAN is typically 20 to 30% too narrow, by our tests."], "caution": "The crystal's structure or ground state is in some doubt; see the notes after the results.", "values": {"surface_energy_J_per_m2": 0.61, "ionisation_energy_eV": 5.74, "electron_affinity_eV": 2.18, "ionisation_energy_hse06_eV": 6.39, "electron_affinity_hse06_eV": 1.76, "gap_at_face_eV": 3.57, "tensile_surface_stress_averaged_over_directions_N_per_m": 0.4, "outer_atoms_move_out_from_slab_middle_A": {"O": -0.1}}, "structure": {"cell": {"a": 13.957, "b": 3.816, "c": 10.078, "beta": 118.47}, "sites": [["La", "4i", 0.1161, 0, 0.4512], ["La", "4i", 0.3482, 0, 0.1868], ["Zn", "4i", 0.341, 0, 0.7846], ["O", "4i", 0.0756, 0, 0.6561], ["O", "4i", 0.2588, 0, 0.3637], ["O", "4i", 0.2907, 0, 0.9221], ["O", "4i", 0.4447, 0, 0.7211]], "relaxed_in": "r²SCAN", "starting_structure": "a guess, made by putting other elements into another crystal's structure, and relaxing or resizing it with learned potentials", "slab": {"atoms": 42, "thickness_A": 26.6, "surface_cell": {"a": 3.82, "b": 7.23, "gamma": 105.3}}}, "ground_state": {"method": "r²SCAN", "program": "dft", "energy_above_hull_meV_per_atom": 47, "magnetic_order": "none"}, "notes_on_the_results": {"notes": ["The remaining notes are on the crystal's structure and ground state.", "Another structure of this formula, one from the Materials Project in space group Pnma, lies 10 meV per atom below the crystal."]}, "run_times": {"this_property": ["The learned potential PET-OMat, first guess at the structure, which DFT may not use (14 atoms): 9 s on 4 vCPUs (AMD EPYC).", "The learned potential PET-OMat, screening and relaxations of candidate slabs, 3 runs (at most 128 atoms): from 63 s (1 face) to 6.2 min (16 faces) on 16 vCPUs, summing to 8.5 min.", "r²SCAN relaxation in a fixed cell, 6 runs (cell with vacuum): from 16 s (28 atoms, 15 k-points, 6 steps) to 1.8 min (126 atoms, 4 k-points, 8 steps) on 16 vCPUs (AMD EPYC), summing to 5.2 min.", "r²SCAN single point, 7 runs (cell with vacuum): from 18 s (56 atoms, 4 k-points) to 55 s (126 atoms, 4 k-points) on 16 vCPUs (AMD EPYC), summing to 3.5 min.", "r²SCAN single point, 5 runs: from 8 s (14 atoms, 48 k-points) to 31 s (28 atoms, 18 k-points, cell with vacuum) on 4 vCPUs (AMD EPYC), summing to 84 s.", "r²SCAN single point with band energies, 3 runs (cell with vacuum): from 42 s (42 atoms, 18 k-points, bands at 32 k-points) to 2.2 min (126 atoms, 4 k-points, bands at 14 k-points) on 16 vCPUs (AMD EPYC), summing to 3.7 min.", "r²SCAN single point with band energies, 2 runs (14 atoms, bands at 1 k-point): 10 s (24 k-points) and 11 s (36 k-points) on 4 vCPUs (AMD EPYC).", "HSE06 single point with band energies (14 atoms, 24 k-points, bands at 1 k-point): 17 s on 16 vCPUs (AMD EPYC).", "HSE06 single point, 3 runs (cell with vacuum): from 39 s (28 atoms, 8 k-points) to 1.9 min (56 atoms, 4 k-points) on 16 vCPUs (AMD EPYC), summing to 4.3 min.", "Together these used 6.9 vCPU-hours.", "These runs were for 3 cuts of its faces together."]}}